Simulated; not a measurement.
{"title": "CCl₄ breaking its C–Cl bond, on bare Si(100), with buckled dimers (p(2×2))", "sort": "an etchant's dissociation", "process": "chemical etching, by neutral molecules or atoms in a vacuum, with no ions, light or solvent", "equation": "the surface + CCl₄(g) → CCl (on 3 Si) + 3 Cl (each on 1 Si), with the surface's Si44–Si52 parted", "notation": "A star marks an atom that is bound to the rest of the solid, a dot a dangling bond, and (g) one molecule or atom in the gas.", "surface": "bare Si(100), with buckled dimers (p(2×2)).", "molecules": ["CCl₄, carbon tetrachloride"], "series": [{"series": "A molecule breaks one of its bonds on a bare surface (the surface: bare Si(100), with buckled dimers (p(2×2)))", "what_changes": "the etchant", "here": "CCl₄"}, {"series": "A molecule breaks one of its bonds on a bare surface (the etchant: CCl₄)", "what_changes": "the surface and its site", "here": "bare Si(100), with buckled dimers (p(2×2))"}], "method": {"slab": "The slab was cut from the bulk crystal, with 7 atomic layers and an H-capped back. The lowest 2 layers and their H are held. For this record DFT relaxed all but the 32 held atoms of the slab's 72 (Si₅₆H₁₆), in a periodic cell of 10.87 by 10.87 Å at 90° (1.18 nm²) that is 27.5 Å high.", "dft": "Plane-wave PAW DFT, with a cutoff of 510 eV (around which the plane waves fade out), a 2×2 mesh of k-points shifted from Γ by 0.5 and 0.5 of a step, Gaussian smearing of 0.01 eV and a dipole correction. Each gas is one molecule in a box, at the same cutoff. Structures were converged on r²SCAN+rVV10's own forces, to 0.03 eV/Å unless a doubt says otherwise, by our optimiser, in which a learned potential only chooses the next point. Each energy is then a single point with a search for lower electronic states, magnetic ones included. The values in HSE06-D3(BJ), rev-vdW-DF2 and RPBE are such single points on r²SCAN+rVV10's structures, and not those methods' own minima or saddles. RPBE has no dispersion term, so can put a state that dispersion binds, as it does a large adsorbed molecule, far too high.", "search": "Paths were searched with the potential PET-MAD (PET-MAD-S 1.6, learned from r²SCAN without spin), with D3(BJ) added. From 8 choices of reacting atoms it relaxed 112 poses with the bonds half made, tried to climb from 18 of them to saddles, and drove the bonds from 10 other starts, and found 11 paths, repeats included. The choices were of these sorts: with only Cl drawn to Si; with Cl drawn to Si and C to Si. 2 of the lowest paths were then tried in DFT. The record gives one that runs downhill from the gas if there is one, and otherwise the lowest, preferring those without side reactions. Each saddle has a negative curvature in DFT, and was followed down on both sides. A lower path, or another reaction altogether, may exist. Any barrier between the gas and the path's start wasn't searched for in DFT. Beside those counts, a second search from 40 new starts, with another learned potential, offered DFT two further paths. The lowest product was sought from poses of the whole gas, and then by 657 relaxations in another learned potential, with the fragments set down at random sites or as in like cases' products. DFT relaxed 4 of the forms that those searches gave. The times that are listed leave out those searches' runs on the potentials.", "zero_point_terms": "They are harmonic, from the vibrations of 15 atoms at and around the reacting bonds, with all the others held.", "warnings": "The optimiser's points go through the program's interface for dynamics, which can warn of a trajectory's energy whenever the search jumps to an unrelated structure. A real change of electronic state at a given structure shows against its single point, and is then listed as a doubt."}, "known_errors": ["This sort of step hasn't been checked against measurements. Where 17 saddles from the same search were set against experiments, mostly for small molecules on silicon and metals, r²SCAN+rVV10's energy from the gas was off by 0.38 eV on average (70% of their mean size), and too low in 16.", "In a random 44 steps with a whole barrier, a harder search from another seed moved that by a mean 0.04 eV (3%), and lowered no highest saddle by over 0.05 eV, but in two it found only a barrier 0.3 or 0.5 eV (5 or 48%) higher. Of eight with a partial or stray path, it lowered one by 1.05 eV (75% of those barriers' mean). Of 11 with no barrier, it gave a saddle in one. ", "Energies are electronic ones, extrapolated to no smearing, with no zero-point, thermal or entropy terms and no spin–orbit coupling. They hold for this slab and coverage, and the slab's size wasn't varied for this case.", "The usual search tries only some starts, at nearby pairs of sites, so for a dissociation it can miss a much easier route, such as an attack from another side or by a farther atom."], "doubts": ["The p(2×2) buckling stands in for the real face's closely related c(4×2).", "Some of these results are doubtful; see the notes after them."], "reacting_bonds": {"mechanism_searched": "One C–Cl bond parts. The halves were drawn towards open atoms of the surface, but are free to end anywhere, or to part further.", "site_and_mechanism": "with Cl drawn to Si and C to Si", "bonds_to_break": ["Cl74–C73"], "pairs_that_the_search_drew_together": ["Si49–Cl74", "Si50–C73"]}, "outcome": "One saddle was found on the path. The lowest product found with no other bond of the gas parted is CCl₃ (on 1 Si) + Cl (on 1 Si).", "values": [{"quantity": "barrier", "definition": "The energy of the saddle less that of the path's start.", "eV": {"r²SCAN+rVV10": 0.0, "HSE06-D3(BJ)": 0.06, "rev-vdW-DF2": 0.0, "RPBE": -0.02}, "agreement": "The slab's 3 methods with dispersion span 0.06 eV.", "zero_point_term_to_add_eV": {"r²SCAN+rVV10": -0.01}}, {"quantity": "saddle's energy from the gas", "definition": "The energy of the saddle less that of the reactants apart. It's negative where the saddle lies below the gas's level.", "eV": {"r²SCAN+rVV10": -0.54, "HSE06-D3(BJ)": -0.38, "rev-vdW-DF2": -0.54, "RPBE": 0.15}, "agreement": "The slab's 3 methods with dispersion agree on the sign, and span 0.16 eV, or 30% of r²SCAN+rVV10's value. RPBE, without dispersion, has the opposite sign to r²SCAN+rVV10.", "zero_point_term_to_add_eV": {"r²SCAN+rVV10": 0.0}}, {"quantity": "reverse barrier", "definition": "The energy of the saddle less that of the path's end.", "eV": {"r²SCAN+rVV10": 5.69, "HSE06-D3(BJ)": 5.74, "rev-vdW-DF2": 5.15, "RPBE": 4.98}, "agreement": "The slab's 3 methods with dispersion span 0.59 eV, or 10% of r²SCAN+rVV10's value.", "zero_point_term_to_add_eV": {"r²SCAN+rVV10": -0.03}}, {"quantity": "largest rise", "definition": "Each method's own largest rise from one state to a later one, between the reactants and the products, among the states that it calculated. In r²SCAN+rVV10 it's from the path's start to the saddle.", "eV": {"r²SCAN+rVV10": 0.0, "HSE06-D3(BJ)": 0.06, "rev-vdW-DF2": 0.0, "RPBE": 0.16}, "agreement": "The slab's 3 methods with dispersion span 0.06 eV.", "zero_point_term_to_add_eV": {"r²SCAN+rVV10": -0.01}}, {"quantity": "reaction energy", "definition": "The energy of the path's end less that of the reactants apart. It's negative where the step releases energy. The product is the minimum in which this path ends, and may not be the lowest.", "eV": {"r²SCAN+rVV10": -6.24, "HSE06-D3(BJ)": -6.12, "rev-vdW-DF2": -5.68, "RPBE": -4.83}, "agreement": "The slab's 3 methods with dispersion agree on the sign, and span 0.56 eV, or 9% of r²SCAN+rVV10's value. RPBE, without dispersion, has the same sign as r²SCAN+rVV10.", "zero_point_term_to_add_eV": {"r²SCAN+rVV10": 0.03}}, {"quantity": "reaction energy to the lowest product found, with no further reaction", "definition": "The energy of the same bond's splitting, to the lowest product of a separate search over sites and conformers, which a learned potential proposed and DFT relaxed. No path to that product was calculated. This case's series take this value. In it C73 is bonded to Cl75, Cl76, Cl77 and Si52; Cl74 is bonded to Si49. The path's own product is lower, but has reacted further.", "eV": {"r²SCAN+rVV10": -4.17, "HSE06-D3(BJ)": -4.24, "rev-vdW-DF2": -3.86, "RPBE": -2.92}, "agreement": "The slab's 3 methods with dispersion agree on the sign, and span 0.38 eV, or 9% of r²SCAN+rVV10's value. RPBE, without dispersion, has the same sign as r²SCAN+rVV10."}], "rate_constants": {"about": "log₁₀ of rates in s⁻¹ over one saddle at one site, by harmonic transition-state theory. Each takes its method's energies, and r²SCAN+rVV10's quantum vibrations of the atoms that the zero-point terms cover, with those under 50 cm⁻¹ raised to that. The spread is that of the methods with dispersion. It isn't the whole error, since tunnelling, other paths, anharmonic motion and the other atoms' entropy are left out. None is given where a barrier is too low for the theory, or from a molecule that the method binds by under 3kT. They haven't been checked against measurements, and aren't rates of growth or etching.", "tables": [{"of": "From the gas over the saddle. It's for a free site and an ideal gas at 1 Torr, and holds while adsorbed molecules mostly desorb again. None is given where they would mostly fill the site.", "rates": [{"celsius": 600, "log10_per_second": {"r²SCAN+rVV10": null, "HSE06-D3(BJ)": 3.8, "rev-vdW-DF2": null, "RPBE": 0.7}}]}, {"of": "From the path's start over the saddle. The molecule can desorb instead, so this doesn't rank gases by how readily they react.", "rates": [{"celsius": 25, "log10_per_second": {"r²SCAN+rVV10": null, "HSE06-D3(BJ)": 11.3, "rev-vdW-DF2": null, "RPBE": null}}, {"celsius": 250, "log10_per_second": {"r²SCAN+rVV10": null, "HSE06-D3(BJ)": 11.8, "rev-vdW-DF2": null, "RPBE": null}}, {"celsius": 600, "log10_per_second": {"r²SCAN+rVV10": null, "HSE06-D3(BJ)": 12.0, "rev-vdW-DF2": null, "RPBE": null}}]}, {"of": "Backwards from the path's end over the saddle.", "rates": [{"celsius": 25, "log10_per_second": {"r²SCAN+rVV10": -83.2, "HSE06-D3(BJ)": -84.1, "rev-vdW-DF2": -74.0, "RPBE": -71.1}, "spread_in_decades": 10.1}, {"celsius": 250, "log10_per_second": {"r²SCAN+rVV10": -42.0, "HSE06-D3(BJ)": -42.4, "rev-vdW-DF2": -36.7, "RPBE": -35.1}, "spread_in_decades": 5.7}, {"celsius": 600, "log10_per_second": {"r²SCAN+rVV10": -20.0, "HSE06-D3(BJ)": -20.3, "rev-vdW-DF2": -16.9, "RPBE": -15.9}, "spread_in_decades": 3.4}]}]}, "notes": ["In the potential, 5 of the 11 paths that were found reached the product with no saddle.", "HSE06-D3(BJ)'s values are less sure, since the program warned of the surface before the step, the path's start, the saddle and the path's end (dispersion reference change)."], "states": {"about": "All of these are r²SCAN+rVV10's, unless a key names another method. An atom's number is its place in the cell, and a bonded neighbour is any atom within about 1.3 times the sum of the covalent radii, which at a saddle can be a mere contact. Energies count from the surface before the step, with any arriving gas far away. An imaginary wavenumber is from DFT's curvature along a direction that the optimiser's model gave, so its size is a lower limit. Bader's charges are left out where their basins were doubtful, and on a slab with covalent bonds between like atoms, where their signs can mislead. Löwdin's are on another scale, and are too positive by the electrons that their orbitals miss, as their mean shows. A slab's gap and edges are those of the whole thin slab at its k-points, surface states and underside included, so they aren't the material's own. Those points omit Γ, so they can overstate even the slab's gap, and serve only to compare states. Where a molecule has no bound empty level, its LUMO is a state of its box. The dipole is the whole cell's, and is positive where its positive end is on top.", "in_order": [{"state": "the surface before the step", "is": "a minimum", "bonded_neighbours_Å": {"Si49": "Si41 2.33, Si48 2.33, Si52 2.34", "Si50": "Si53 2.34, Si42 2.38, Si41 2.38"}, "loewdin_charges_e": {"Si49": 0.24, "Si50": -0.12, "mean of all atoms": 0.04}, "gap_eV": {"r²SCAN+rVV10": 0.45, "HSE06-D3(BJ)": 0.81}, "band_edges_from_the_vacuum_eV": {"r²SCAN+rVV10": {"highest_filled": -5.35, "lowest_empty": -4.9}, "HSE06-D3(BJ)": {"highest_filled": -5.51, "lowest_empty": -4.7}}, "dipole_e_Å": -0.23}, {"state": "the arriving gas", "is": "a molecule of CCl₄", "lengths_Å": {"Cl74–C73": 1.77}, "bonded_neighbours_Å": {"C73": "Cl75 1.77, Cl76 1.77, Cl74 1.77, Cl77 1.77", "Cl74": "C73 1.77"}, "loewdin_charges_e": {"C73": 0.1, "Cl74": 0.04, "mean of all atoms": 0.05}, "homo_lumo_gap_eV": {"r²SCAN+rVV10": 5.31, "HSE06-D3(BJ)": 6.55}}, {"state": "the path's start", "is": "a minimum", "energy_eV": -0.55, "lengths_Å": {"Cl74–C73": 2.11, "Si49–Cl74": 2.26, "Si50–C73": 4.98}, "bonded_neighbours_Å": {"Si49": "Cl74 2.26, Si41 2.36, Si48 2.36, Si52 2.40", "Si50": "Si53 2.34, Si42 2.38, Si41 2.39", "C73": "Cl76 1.73, Cl77 1.73, Cl75 1.77, Cl74 2.11", "Cl74": "C73 2.11, Si49 2.26"}, "loewdin_charges_e": {"Si49": 0.29, "Si50": -0.15, "C73": -0.01, "Cl74": 0.04, "mean of all atoms": 0.04}, "gap_eV": {"r²SCAN+rVV10": 0.44, "HSE06-D3(BJ)": 0.78}, "dipole_e_Å": 0.03}, {"state": "the saddle", "is": "a saddle", "energy_eV": -0.54, "lengths_Å": {"Cl74–C73": 2.19, "Si49–Cl74": 2.24, "Si50–C73": 4.92}, "imaginary_wavenumber_per_cm": 19, "bonded_neighbours_Å": {"Si49": "Cl74 2.24, Si41 2.36, Si48 2.36, Si52 2.40", "Si50": "Si53 2.34, Si42 2.38, Si41 2.38", "C73": "Cl76 1.73, Cl77 1.73, Cl75 1.77, Cl74 2.19", "Cl74": "C73 2.19, Si49 2.24"}, "loewdin_charges_e": {"Si49": 0.3, "Si50": -0.15, "C73": -0.01, "Cl74": -0.01, "mean of all atoms": 0.04}, "gap_eV": {"r²SCAN+rVV10": 0.41, "HSE06-D3(BJ)": 0.74}, "dipole_e_Å": 0.05}, {"state": "the path's end", "is": "a minimum", "energy_eV": -6.24, "lengths_Å": {"Cl74–C73": 4.8, "Si49–Cl74": 2.07, "Si50–C73": 4.34}, "bonded_neighbours_Å": {"Si49": "Cl74 2.07, Si48 2.35, Si41 2.37, Si52 2.40", "Si50": "Si53 2.37, Si42 2.39, Si41 2.39", "C73": "Si52 1.79, Si44 1.89, Cl76 1.85", "Cl74": "Si49 2.07"}, "loewdin_charges_e": {"Si49": 0.36, "Si50": -0.15, "C73": -0.63, "Cl74": -0.21, "mean of all atoms": 0.04}, "gap_eV": {"r²SCAN+rVV10": 0.84, "HSE06-D3(BJ)": 1.23}, "dipole_e_Å": -0.38, "other_bonds_since_the_reactants": "Si44–C73, Si52–C73, Si53–Cl76, Si54–Cl75 and Si55–Cl77 formed, and C73–Cl75 and C73–Cl77 parted"}]}, "structures": {"about": "Positions in Å of the reacting groups and the atoms that hold them, with the vacuum along +z. The minima and saddles are r²SCAN+rVV10's. The slab is periodic in its plane, so two bonded atoms may be printed a cell apart.", "the path's start": "Si41 4.23 6.77 13.78; Si42 6.77 9.35 13.76; Si44 6.67 4.10 13.74; Si48 1.38 3.92 13.78; Si49 3.37 4.79 14.72; Si50 5.87 7.72 15.24; Si52 5.03 3.12 15.14; Si53 7.44 6.15 14.50; Si54 -0.49 8.64 15.11; Si55 8.80 10.22 14.47; C73 2.13 6.06 18.07; Cl74 3.39 4.77 16.98; Cl75 1.17 6.99 16.91; Cl76 3.21 7.04 19.00; Cl77 1.16 5.00 19.04", "the saddle": "Si41 4.23 6.76 13.78; Si42 6.76 9.36 13.75; Si44 6.66 4.09 13.74; Si48 1.39 3.93 13.79; Si49 3.37 4.79 14.76; Si50 5.87 7.72 15.23; Si52 5.04 3.11 15.15; Si53 7.43 6.14 14.50; Si54 -0.50 8.65 15.09; Si55 8.79 10.24 14.47; C73 2.13 6.31 18.10; Cl74 3.35 4.87 16.99; Cl75 1.12 7.15 16.92; Cl76 3.30 7.33 18.86; Cl77 1.25 5.33 19.21", "the path's end": "Si41 4.20 6.78 13.78; Si42 6.80 9.39 13.77; Si44 6.86 4.15 13.63; Si48 1.34 3.99 13.75; Si49 3.02 5.10 14.97; Si50 5.78 7.81 15.25; Si52 4.72 3.41 15.01; Si53 7.42 6.20 14.70; Si54 -0.54 8.78 14.97; Si55 8.58 10.44 14.91; C73 -4.41 14.40 15.37; Cl74 2.44 5.67 16.87; Cl75 -0.08 8.34 16.93; Cl76 -3.72 15.62 16.58; Cl77 -2.78 10.95 16.85"}, "notes_on_the_results": {"doubts": ["The program warned of the lowest product in HSE06-D3(BJ) (dispersion reference change).", "By the path's end, C73–Cl75 and C73–Cl77 parted too. The search didn't ask for that, and the energies include it."]}, "run_times": ["search for the step's paths with the learned potential PET-MAD and D3(BJ) (77 atoms): 1,207 s on 16 vCPUs (AMD EPYC).", "starts for a second search with the learned potential PET-MAD and D3(BJ) (77 atoms): 190 s on 8 vCPUs (Intel Xeon).", "searches for saddles and their ends with a learned potential, and not DFT (77 atoms): 52 s on one shared H100.", "single points on a second search's paths with the learned potential PET-MAD and D3(BJ) (77 atoms): 37 s on 4 vCPUs (Intel Xeon).", "r²SCAN+rVV10 relaxation, with the learned potential PET-MAD choosing the steps, 8 runs (72 to 77 atoms): 37 to 215 s each on 16 vCPUs (AMD EPYC, AMD EPYC 9755, Intel Xeon 6975P-C).", "r²SCAN+rVV10 single point, with a search for lower electronic states, 11 runs (72 to 77 atoms): 119 to 212 s each on 16 vCPUs (AMD EPYC, AMD EPYC 9755, Intel Xeon, Intel Xeon 6975P-C).", "r²SCAN+rVV10 relaxation of a molecule in the DFT code, with the learned potential PET-MAD choosing the steps (5 atoms): 13 s on 8 vCPUs (AMD EPYC).", "r²SCAN+rVV10 single point of a molecule in the DFT code, with a search for lower electronic states (5 atoms): 16 s on 8 vCPUs (AMD EPYC).", "r²SCAN+rVV10 search for saddles and their ends in the DFT code, with the learned potential PET-MAD choosing the steps (77 atoms): 3,276 s on 16 vCPUs (Intel Xeon 6975P-C).", "rev-vdW-DF2 single point, with a search for lower electronic states, 2 runs (72 to 77 atoms): 96 to 105 s each on 16 vCPUs (AMD EPYC 9755, Intel Xeon).", "RPBE single point, with a search for lower electronic states, 2 runs (72 to 77 atoms): 72 to 75 s each on 16 vCPUs (AMD EPYC, AMD EPYC 9755).", "HSE06-D3(BJ) single point, with a search for lower electronic states (77 atoms): 22 s on one H100.", "rev-vdW-DF2 single point of a molecule in the DFT code, with a search for lower electronic states (5 atoms): 15 s on 8 vCPUs (AMD EPYC).", "RPBE single point of a molecule in the DFT code, with a search for lower electronic states (5 atoms): 16 s on 8 vCPUs (Intel Xeon).", "HSE06-D3(BJ) single point of a molecule in the DFT code, with a search for lower electronic states (5 atoms): 32 s on 8 vCPUs (Intel Xeon).", "HSE06-D3(BJ) single point, with a search for lower electronic states (72 atoms): 211 s on 16 vCPUs (Intel Xeon).", "rev-vdW-DF2 single points on 3 structures in the DFT code, with a search for lower electronic states (77 atoms): 371 s on 16 vCPUs (Intel Xeon).", "RPBE single points on 3 structures in the DFT code, with a search for lower electronic states (77 atoms): 222 s on 16 vCPUs (Intel Xeon).", "HSE06-D3(BJ) single points on 3 structures in the DFT code, with a search for lower electronic states (77 atoms): 3,132 s on 16 vCPUs (Intel Xeon).", "r²SCAN+rVV10 force constants by finite differences in the DFT code, 4 runs (72 to 77 atoms): 658 to 1,849 s each on 16 vCPUs (AMD EPYC 9755, Intel Xeon Platinum 8488C).", "r²SCAN+rVV10 force constants by finite differences in the DFT code (5 atoms): 65 s on 8 vCPUs (AMD EPYC)."]}